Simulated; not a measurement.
{"formula": "Ta3W", "space_group": "Pm-3n", "property": "Bader charges", "method": {"name": "r²SCAN, with Bader's analysis of the density", "program": "our DFT code", "known_error": "In our tests on over 100 crystals, our DFT code's and VASP's mean charges of an element differed by 0.01 e in the median, and by about 0.3 e at most, in perchlorates, where our DFT code's match a calculation with all the electrons."}, "notes": ["A Bader charge is not an oxidation state: in a salt it's usually smaller, and in an alloy it also counts how the atoms share the space.", "Our own script averages the atoms' charges, and gives any maximum of the density on a bond between two like atoms of a non-metal or metalloid to those atoms.", "Electrons between the atoms, as in an electride, count as an atom's unless the density has a maximum there.", "The values leave out spin–orbit coupling."], "caution": "The crystal's structure or ground state is in some doubt; see the notes after the results.", "values": {"mean_charges_e": {"Ta": 0.43, "W": -1.28}, "mean_basin_volumes_Å3": {"Ta": 16.4, "W": 21.9}}, "structure": {"cell": {"a": 5.22}, "sites": [["Ta", "6c", 0.25, 0, 0.5], ["W", "2a", 0, 0, 0]], "relaxed_in": "r²SCAN", "starting_structure": "a calculated one from the Alexandria database"}, "ground_state": {"method": "r²SCAN", "program": "our DFT code", "energy_above_hull_meV_per_atom": 82, "magnetic_order": "none"}, "notes_on_the_results": {"notes": ["The remaining notes are on the crystal's structure and ground state.", "The crystal lies 82 meV per atom above another structure of this formula, one from Alexandria in space group Immm."]}, "run_times": {"this_property": ["Our DFT code, r²SCAN single point with Bader charges (8 atoms, 686 k-points): 59 s on 4 vCPUs (AMD EPYC)."]}}